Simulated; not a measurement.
{"formula": "C18H12CoN2S2", "space_group": "P2_1/c", "property": "relaxed structure and formation energy", "method": {"name": "r²SCAN+rVV10", "program": "dft", "known_error": "On molecular and organic crystals with hydrogen in our tests, none with a Hubbard U, it put 14 formation energies 0.1 eV per atom below their measured enthalpies, and made volumes 5% too small, on average. Its competing phases and elements may have used one too. Put on one zero, their energies agreed within 0.13 meV per atom in nine of ten, but about one magnetic run in fifty ended in another state."}, "notes": ["DFT took every step of the relaxation. No distortion of lower symmetry was looked for, except any that an order of spins or orbitals brings, so the crystal may be unstable against one.", "The hull is built from a list of measured and predicted phases of these elements, in the same method. Most of those were relaxed by a learned potential and then loosely by DFT, which in a few left the potential's cell as it was.", "In our tests the cohesive energies of 22 transition metals missed by 0.4 eV per atom on average, and a compound carries its elements' errors in proportion.", "The formation energy leaves out zero-point energy, which matters with so much hydrogen.", "An organic compound can lie far above the hull and still keep, since its bonds change only over high barriers.", "The groups are judged by their atoms' distances, and leave out bonds to metals.", "A label such as H1 counts that element's sites, in the structure's order.", "Our list of phases has no other structure of this formula, so none was compared.", "Its gap is called direct or indirect in the zone of the magnetic cell, which is twice as large as the crystal's primitive cell and folds its bands.", "Without a U, the gap in r²SCAN+rVV10 of a compound with moments on an open d shell can be several times too narrow.", "r²SCAN+rVV10 can choose the wrong magnetic order, or give one to a crystal that really has none."], "values": {"formation_energy_eV_per_atom": 0.003, "energy_above_hull_meV_per_atom": 190, "cohesive_energy_eV_per_atom": 5.35, "band_gap_eV": 1.04, "gap_is_direct": false, "least_direct_gap_eV": 1.06, "density_g_per_cm3": 1.85, "volume_Å3_per_atom": 9.74, "magnetic_order": "antiferromagnetic", "kind_of_order_is_decided_in_this_method": true, "net_moment_μB_per_formula_unit": 0.0, "covalent_groups_of_non_metals_per_formula_unit": {"C9H6NS": 2}, "dimensions_of_bonding": 1, "is_polar": false, "nearest_neighbours_Å": {"H–C": 1.08, "N–C": 1.32, "C–C": 1.37, "C–S": 1.75, "N–Co": 2.08}, "neighbours": {"N": "2 C at 1.32 and 1.36 Å (119° apart) and 1 Co at 2.08 Å", "H1, H2, H3, H4, H5 and H6": "1 C at 1.08 to 1.09 Å", "Co": "2 N at 2.08 Å (180° apart) and 4 S (2 at 2.39 and 2 at 2.58 Å) [CoN₂S₄ octahedron, angles 82 to 98°]", "C1, C3, C6, C8 and C9": "1 H at 1.08 to 1.09 Å and 2 C at 1.37 to 1.41 Å (C–C–C 119 to 121°)", "C2": "1 H at 1.09 Å, 1 N at 1.32 Å and 1 C at 1.40 Å (N–C–C 123°)", "C4": "3 C (2 at 1.41 and 1 at 1.42 Å)", "C5": "1 N at 1.36 Å and 2 C at 1.42 and 1.43 Å", "C7": "2 C at 1.39 and 1.43 Å (118° apart) and 1 S at 1.75 Å", "S": "1 C at 1.75 Å and 2 Co at 2.39 and 2.58 Å"}, "shortest_distances_of_other_pairs_Å": {"Co–Co": 3.64}, "lowest_mixture_of_other_formulas": [{"formula": "C", "share_of_atoms": 0.481}, {"formula": "(NH4)2S", "space_group": "Fm-3m", "share_of_atoms": 0.209, "formation_energy_eV_per_atom": -0.377, "structure_is_from": "OQMD"}, {"formula": "CH4", "space_group": "I-43m", "share_of_atoms": 0.167, "formation_energy_eV_per_atom": -0.258, "structure_is_from": "the Materials Project"}, {"formula": "NH3", "space_group": "P2_13", "share_of_atoms": 0.076, "formation_energy_eV_per_atom": -0.365, "structure_is_from": "the Materials Project"}, {"formula": "Co3S4", "space_group": "Fd-3m", "share_of_atoms": 0.067, "formation_energy_eV_per_atom": -0.559, "structure_is_from": "the Materials Project"}], "energy_above_that_mixture_meV_per_atom": 190, "lower_form_from_a_second_start": {"space_group": "P2_1/c", "cell": {"a": 3.643, "b": 14.639, "c": 12.607, "beta": 93.81}, "sites": [["N", "4e", 0.052, 0.1092, 0.0875], ["H", "4e", 0.0215, 0.1894, 0.7896], ["H", "4e", 0.2036, 0.6964, 0.5215], ["H", "4e", 0.2235, 0.6721, 0.8992], ["H", "4e", 0.3432, 0.2103, 0.4273], ["H", "4e", 0.2877, 0.0558, 0.6634], ["H", "4e", 0.337, 0.564, 0.0274], ["Co", "2a", 0, 0, 0], ["C", "4e", 0.0358, 0.245, 0.7331], ["C", "4e", 0.0893, 0.6904, 0.4403], ["C", "4e", 0.0991, 0.7355, 0.8706], ["C", "4e", 0.2023, 0.1717, 0.2651], ["C", "4e", 0.214, 0.1005, 0.1886], ["C", "4e", 0.3612, 0.1566, 0.3687], ["C", "4e", 0.4035, 0.0181, 0.2146], ["C", "4e", 0.4381, 0.5065, 0.1831], ["C", "4e", 0.4643, 0.5753, 0.1065], ["S", "4e", 0.4417, 0.5595, 0.612]]}}, "measured": ["Measured at 112 K: a = 3.686 Å, b = 14.613 Å, c = 12.882 Å and β = 93.10° (Xue et al., Chemical Communications (Cambridge, United Kingdom), 2011; COD 7106833). The relaxed volume is 1.6% smaller. In the measured cell, the relaxed fractional coordinates put every atom but H within 0.19 Å of its measured place, and every H within 0.27 Å. A measured place of H is often rough, above all where it was found with X-rays, which hardly see H and put it too near the atom that it is bonded to. One Co atom's 2 nearest N in the measured crystal lie at a mean of 1.97 Å, and in the relaxed one the same atoms lie at a mean of 2.08 Å. One Co atom's 2 nearest S in the measured crystal lie at a mean of 2.27 Å, and in the relaxed one the same atoms lie at a mean of 2.39 Å. Either the calculation or the measurement may be at fault, since published coordinates are often much less sure than the cell.", "Measured: volume 10.09 Å³/atom (192 K, diffraction).", "Measured: volume 10.19 Å³/atom (272 K, diffraction)."], "structure": {"cell": {"a": 3.639, "b": 14.725, "c": 12.741, "beta": 92.43}, "sites": [["N", "4e", 0.0698, 0.1159, 0.0917], ["H", "4e", 0.0153, 0.1871, 0.7931], ["H", "4e", 0.1998, 0.6995, 0.514], ["H", "4e", 0.2253, 0.6685, 0.8919], ["H", "4e", 0.3257, 0.2132, 0.4279], ["H", "4e", 0.2945, 0.0505, 0.6629], ["H", "4e", 0.364, 0.5671, 0.0274], ["Co", "2a", 0, 0, 0], ["C", "4e", 0.0343, 0.2418, 0.7365], ["C", "4e", 0.081, 0.6951, 0.4346], ["C", "4e", 0.0975, 0.7313, 0.8654], ["C", "4e", 0.2019, 0.1755, 0.2671], ["C", "4e", 0.2255, 0.1058, 0.1903], ["C", "4e", 0.3487, 0.16, 0.3698], ["C", "4e", 0.4161, 0.0234, 0.2156], ["C", "4e", 0.4437, 0.5115, 0.1825], ["C", "4e", 0.4812, 0.579, 0.1058], ["S", "4e", 0.4816, 0.5559, 0.6162]], "relaxed_in": "r²SCAN+rVV10", "before_relaxation": {"source": "a measured one from the Crystallography Open Database", "space_group": "P2_1/c", "cell": {"a": 3.686, "b": 14.613, "c": 12.882, "beta": 93.1}, "sites": [["N", "4e", 0.0489, 0.1112, 0.0863], ["H", "4e", 0.0194, 0.1943, 0.7751], ["H", "4e", 0.1865, 0.6999, 0.5082], ["H", "4e", 0.1917, 0.6769, 0.8962], ["H", "4e", 0.3339, 0.2039, 0.4119], ["H", "4e", 0.3401, 0.0465, 0.6706], ["H", "4e", 0.3934, 0.5671, 0.0465], ["Co", "2a", 0, 0, 0], ["C", "4e", 0.0346, 0.2423, 0.7282], ["C", "4e", 0.0895, 0.6924, 0.4405], ["C", "4e", 0.0975, 0.7327, 0.8729], ["C", "4e", 0.1939, 0.1737, 0.2596], ["C", "4e", 0.2069, 0.1023, 0.1858], ["C", "4e", 0.3463, 0.1584, 0.3616], ["C", "4e", 0.3899, 0.0191, 0.2109], ["C", "4e", 0.4604, 0.5076, 0.1885], ["C", "4e", 0.4887, 0.5769, 0.1139], ["S", "4e", 0.4362, 0.5599, 0.6114]]}}, "notes_on_the_results": {"notes": ["Through its 2 N and 4 S, Co shares edges with 2 Co. That count leaves out C.", "The strongest bonds, judged by their lengths, form chains, and the shortest contact between those is H–H at 2.25 Å. Between atoms other than H it is C–C at 3.57 Å.", "Started from a learned potential's guess instead, DFT relaxes the crystal into another form, with space group P2_1/c and 9.58 Å³ per atom, which is 7 meV per atom lower, and which the energy above the hull doesn't count. That form is antiferromagnetic, with moments of up to 0.88 μB within atomic spheres.", "Neighbours in that form: N has 2 C at 1.33 and 1.37 Å (117° apart) and 1 Co at 1.95 Å. H1, H2, H3, H4, H5 and H6 have 1 C at 1.08 to 1.09 Å. Co has 2 N at 1.95 Å (180° apart) and 4 S (2 at 2.24 and 2 at 2.70 Å) [CoN₂S₄ octahedron, uneven bonds, angles 85 to 95°]. C1, C3, C6, C8 and C9 have 1 H at 1.08 to 1.09 Å and 2 C at 1.37 to 1.41 Å (C–C–C 119 to 121°). C2 has 1 H at 1.08 Å, 1 N at 1.33 Å and 1 C at 1.40 Å (N–C–C 123°). C4 has 3 C (2 at 1.41 and 1 at 1.42 Å). C5 has 1 N at 1.37 Å and 2 C at 1.42 Å. C7 has 2 C at 1.39 and 1.42 Å (119° apart) and 1 S at 1.73 Å. S has 1 C at 1.73 Å and 2 Co at 2.24 and 2.70 Å. The shortest Co–C distance is 2.86 Å and Co–Co 3.64 Å.", "In that form the strongest bonds, judged by their lengths, form chains, and the shortest contact between those is H–H at 2.21 Å. Between atoms other than H it is C–C at 3.50 Å.", "The other values and the later notes are of the crystal, and not of that form.", "The formation energy is relative to N₂ molecules, H₂ molecules, ferromagnetic fcc Co (lower in r²SCAN+rVV10 than its usual form), graphite and orthorhombic S₈."]}, "run_times": {"relaxation_and_ground_state": ["The learned potential PET-OMat, first guess at the structure, which DFT may not use (70 atoms): 17 s on 4 vCPUs (Intel Xeon).", "r²SCAN+rVV10 single point, 27 runs: from 11 s (70 atoms, 24 k-points, light settings) to 57 s (140 atoms, 10 k-points, spin-polarised, light settings) on 16 vCPUs (AMD EPYC), summing to 13 min.", "r²SCAN+rVV10 relaxation, 12 runs: from 44 s (70 atoms, 64 k-points, 2 steps) to 2.7 min (140 atoms, 8 k-points, spin-polarised, 10 steps) on 16 vCPUs (AMD EPYC), summing to 18 min.", "r²SCAN+rVV10 single point with band energies, 2 runs (140 atoms, 36 k-points, spin-polarised): 1.8 min (bands at 14 k-points) and 4.3 min (bands at 69 k-points) on 16 vCPUs (AMD EPYC).", "Together these used 10 vCPU-hours."]}}